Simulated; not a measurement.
{"series": "Ni(CH2CHCH2)(Cp)* → Ni(CH2CHCH2)* + (Cp)* (Cp is cyclopentadienyl, C5H5) on δ-Ni₂Si(100)", "what_changes": "the layer that covers the face", "about": "These values are gathered from the members' own records, and the series may have further members that aren't given here. A pair of members is compared in the methods that have both. The methods disagree on it if two put it in opposite orders, each by more than any stated margin, and it's otherwise too close to tell if one is within that margin. Signs are counted likewise. A percentage is null where the mean size is within the margin. Agreement between methods doesn't show that they're right.", "quantities": [{"quantity": "the top above the free molecule, in eV", "methods_and_checks": ["Plane-wave PAW DFT. rev-vdW-DF2 made the structures and vibrations, from starts that learned potentials proposed, and r²SCAN+rVV10, optB88-vdW and RPBE are single points on those structures. optB88-vdW is close kin to rev-vdW-DF2, so their agreement shows little. RPBE has no dispersion, so it binds large fragments too weakly, to the slab and to each other. A star marks what is adsorbed. Energies are electronic, with no zero-point energy unless they say so. PET-MAD ran with D3 dispersion. A covered cell keeps its whole layer, and no barrier to getting through that is counted. Against 15 barriers of small molecules on Ru, Rh, Ir and NiAl, derived from measurements (three are those of functionals that match molecular beams, one of them RPBE), the mean absolute error was 0.41 eV (46% of the mean size) in rev-vdW-DF2, 0.50 (55%) in r²SCAN+rVV10, 0.35 (39%) in optB88-vdW and 0.16 (18%) in RPBE. On average rev-vdW-DF2 put the 7 from the gas 0.56 eV (77%) too low, the 5 splittings on the surface 0.29 eV (31%) too low and the 3 recombinations 0.28 eV (22%) too high. In rev-vdW-DF2, 29 differences between them of over 0.2 eV (0.87 on average) were 58% off, and 86% had the right sign. So rev-vdW-DF2 missed our pass mark (0.2 eV and 25%, with differences under 50% off and 85% right in sign). RPBE met it. Trends between faces are barely tested. No measured case had a halogen, a precursor or a large ligand, or was on Mo or a silicide. That check is of clean faces. Among spectators only two values were checked, water's binding among O on Ru and CO's barrier to burning among O on Rh (with 0.44 of a layer, against the measured 0.5), and the mean absolute error was 0.18 eV (20% of the mean size) in rev-vdW-DF2, 0.33 (37%) in r²SCAN+rVV10, 0.18 (21%) in optB88-vdW and 0.27 (30%) in RPBE. These are too few for a pass."], "members": [{"member": "none", "rev-vdW-DF2": -2.98, "r²SCAN+rVV10": -3.3, "optB88-vdW": -2.82, "RPBE": -1.1}, {"member": "CH2CHCH2*, 2 in the cell, or 1.9 a nm²", "note": "Its own record lists doubts. ", "rev-vdW-DF2": -1.83, "r²SCAN+rVV10": -2.05, "optB88-vdW": -1.78, "RPBE": 0.71}, {"member": "N(CH3)2*, 3 in the cell, or 2.9 a nm²", "note": "Its own record lists doubts. ", "rev-vdW-DF2": -0.32, "r²SCAN+rVV10": -0.58, "optB88-vdW": -0.22, "RPBE": 2.36}, {"member": "Cl*, 4 in the cell, or 3.8 a nm²", "note": "Its own record lists doubts. ", "rev-vdW-DF2": -1.84, "r²SCAN+rVV10": -2.2, "optB88-vdW": -1.88, "RPBE": 0.58}, {"member": "I*, 5 in the cell, or 4.8 a nm²", "note": "Its own record lists doubts. ", "rev-vdW-DF2": 0.06, "r²SCAN+rVV10": 0.02, "optB88-vdW": 0.07, "RPBE": 2.79}, {"member": "CH3*, 6 in the cell, or 5.7 a nm²", "note": "On the lowest proposed path DFT found no saddle, and its products relaxed straight back to the reactants. The path may rise further, so the barrier is a lower bound for it. Its own record lists doubts. ", "rev-vdW-DF2": 0.09, "r²SCAN+rVV10": 0.08, "optB88-vdW": -0.19, "RPBE": 1.82}, {"member": "H*, 8 in the cell, or 7.6 a nm²", "note": "Its own record lists doubts. ", "rev-vdW-DF2": -1.81, "r²SCAN+rVV10": -2.13, "optB88-vdW": -1.75, "RPBE": 0.34}, {"member": "Si*, 14 in the cell, or 13.4 a nm²", "note": "The reactants are still whole on both sides of this saddle, so it only changes how they're bound. Its own record lists doubts.", "rev-vdW-DF2": -1.79, "r²SCAN+rVV10": -2.06, "optB88-vdW": -1.82, "RPBE": -0.42}, {"member": "Ni*, 24 in the cell, or 22.9 a nm²", "note": "Its own record lists doubts.", "rev-vdW-DF2": -3.71, "r²SCAN+rVV10": -3.92, "optB88-vdW": -3.58, "RPBE": -1.43}], "agreement": {"margin": 0.05, "all methods but RPBE": {"on_each_member's_sign": {"agree": 7, "disagree": 1, "too_close_to_tell": 1}, "on_each_pair's_order": {"agree": 28, "disagree": 2, "too_close_to_tell": 6}}, "all methods": {"on_each_member's_sign": {"agree": 3, "disagree": 5, "too_close_to_tell": 1}, "on_each_pair's_order": {"agree": 28, "disagree": 5, "too_close_to_tell": 3}}, "r²SCAN+rVV10 against rev-vdW-DF2": {"on_each_member's_sign": {"agree": 8, "disagree": 0, "too_close_to_tell": 1}, "on_each_pair's_order": {"agree": 29, "disagree": 0, "too_close_to_tell": 7}, "mean_difference": -0.223, "mean_absolute_difference_as_percent_of_the_mean_size": 13.9, "mean_absolute_difference_in_changes_between_members_as_percent_of_their_mean_size": 9.2}, "optB88-vdW against rev-vdW-DF2": {"on_each_member's_sign": {"agree": 8, "disagree": 1}, "on_each_pair's_order": {"agree": 28, "disagree": 0, "too_close_to_tell": 8}, "mean_difference": 0.0178, "mean_absolute_difference_as_percent_of_the_mean_size": 6.0, "mean_absolute_difference_in_changes_between_members_as_percent_of_their_mean_size": 9.4}, "RPBE against rev-vdW-DF2": {"on_each_member's_sign": {"agree": 5, "disagree": 4}, "on_each_pair's_order": {"agree": 28, "disagree": 1, "too_close_to_tell": 7}, "mean_difference": 2.2, "mean_absolute_difference_as_percent_of_the_mean_size": 137.1, "mean_absolute_difference_in_changes_between_members_as_percent_of_their_mean_size": 36.1}}}]}